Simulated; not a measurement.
{"formula": "Ca2GaGeP", "space_group": "P2_1/m", "property": "infrared spectrum", "method": {"name": "r²SCAN+rVV10, from the harmonic vibrations at Γ and the Born charges, with the response to a field in r²SCAN", "program": "dft", "known_error": "In our tests of r²SCAN on 200 measured infrared and Raman lines of 41 crystals, half of the frequencies were within 1.6% and nine in ten within 7%, soft ones worst, but no intensity was compared with a measurement."}, "notes": ["By symmetry, the optical modes are 10Ag + 5Bg, seen in Raman spectra alone; and 4Au + 8Bu, seen in infrared spectra alone.", "Only a few kinds of bond are examined in naming a mode's motion, so it may also stretch others.", "The lines are at their harmonic, transverse frequencies. Stability away from Γ wasn't calculated. Intensities are areas, averaged over directions and for a mole of the formula as it's written. A relative one has the largest as 100, and is null where symmetry forbids the line. Brackets give the direction of the field that is absorbed. Only the main shares of the kinetic energy are given."], "caution": "Some of these results are doubtful; see the notes after them.", "structure": {"cell": {"a": 7.187, "b": 4.098, "c": 8.721, "beta": 106.81}, "sites": [["Ca", "2e", 0.1724, 0.25, 0.3989], ["Ca", "2e", 0.229, 0.25, 0.969], ["Ga", "2e", 0.4988, 0.25, 0.7282], ["Ge", "2e", 0.6996, 0.25, 0.3042], ["P", "2e", 0.8285, 0.25, 0.8225]], "relaxed_in": "r²SCAN+rVV10", "starting_structure": "a calculated one from the Alexandria database"}, "values": {"infrared_active_lines": 12, "strongest_line_cm-1": null}, "ground_state": {"method": "r²SCAN+rVV10", "program": "dft", "energy_above_hull_meV_per_atom": 70, "magnetic_order": "none"}, "notes_on_the_results": {"notes": ["In r²SCAN+rVV10 the gap is only 0.06 eV, under our limit of 0.1 eV, below which the response to a field may not be converged. So the spectrum's numbers are only as calculated, and none but the number of lines counts as a value.", "The Born charges, as means over directions and each element's atoms, are 2.35 for Ca, 1.87 for Ga, −3.18 for Ge and −3.39 for P. A line's dipole needn't follow from the mean Born charges, since their principal values run from 0.22 to 3.56 for Ga, from −4.96 to −2.20 for Ge and from −4.48 to −2.78 for P.", "The highest longitudinal wave lies at 402 cm⁻¹.", "The remaining notes are on the crystal's structure and ground state.", "In r²SCAN+rVV10, a gap as narrow as this crystal's is often half the real one, or less."]}, "run_times": {"this_property": ["r²SCAN+rVV10 finite-difference Γ-point phonons with their ground state (10 atoms, 168 k-points): 3.4 min on 16 vCPUs (Intel Xeon).", "r²SCAN DFPT permittivity and Born charges with their ground state (10 atoms, 168 k-points, further k-points of its own for the field's response): 64 s on 16 vCPUs (AMD EPYC).", "Together these used 71 vCPU-minutes."]}}